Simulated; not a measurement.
{"formula": "Y4PtAu3", "space_group": "Pmm2", "property": "electric field gradients and quadrupole couplings", "method": {"name": "r²SCAN", "program": "dft", "known_error": "These runs use's own PAW data, which differ from the ground state's."}, "notes": ["The gradients are for atoms at rest. Vzz is the tensor's principal value of largest size. A coupling is the size of eQVzz/h, for the isotope's tabulated quadrupole moment Q (Stone, IAEA, INDC(NDS)-0833, 2021). A site's number counts its element's sites in the structure's order.", "Spin–orbit coupling is left out, which can move the gradients at and beside Pt and Au. In our tests it moved some heavy elements' by next to nothing, and Bi's in Bi₂Se₃ by over half.", "We haven't compared a gradient at Pt with measurement, so the known error doesn't cover it."], "caution": "Some of these results are doubtful; see the notes after them.", "structure": {"cell": {"a": 3.757, "b": 4.612, "c": 10.795}, "sites": [["Y", "1a", 0, 0, 0], ["Y", "1b", 0, 0.5, 0.2855], ["Y", "1c", 0.5, 0, 0.5159], ["Y", "1d", 0.5, 0.5, 0.7824], ["Pt", "1a", 0, 0, 0.7331], ["Au", "1b", 0, 0.5, 0.5594], ["Au", "1c", 0.5, 0, 0.2342], ["Au", "1d", 0.5, 0.5, 0.0586]], "relaxed_in": "r²SCAN", "starting_structure": "a calculated one from the Alexandria database"}, "values": {"sites": {"Y1": {"Vzz_1e21_V_per_m2": 1.67, "asymmetry": 0.28}, "Y2": {"Vzz_1e21_V_per_m2": -1.24, "asymmetry": 0.34}, "Y3": {"Vzz_1e21_V_per_m2": -0.51, "asymmetry": 0.83}, "Y4": {"Vzz_1e21_V_per_m2": -1.83, "asymmetry": 0.95}, "Pt": {"Vzz_1e21_V_per_m2": -15.2, "asymmetry": 0.56}, "Au1": {"Vzz_1e21_V_per_m2": -16.4, "asymmetry": 0.94, "Vzz_axis": "along b", "isotope": "197Au", "quadrupole_coupling_size_MHz": 217, "highest_NQR_line_MHz": 124}, "Au2": {"Vzz_1e21_V_per_m2": 20.5, "asymmetry": 0.11, "Vzz_axis": "along a", "isotope": "197Au", "quadrupole_coupling_size_MHz": 271, "highest_NQR_line_MHz": 136}, "Au3": {"Vzz_1e21_V_per_m2": 20.1, "asymmetry": 0.34, "Vzz_axis": "along a", "isotope": "197Au", "quadrupole_coupling_size_MHz": 265, "highest_NQR_line_MHz": 135}}}, "ground_state": {"method": "r²SCAN", "program": "dft", "energy_above_hull_meV_per_atom": 1, "magnetic_order": "none"}, "notes_on_the_results": {"notes": ["By Löwdin's projections in the DFT code, Au1's d orbitals hold 9.57 electrons, and dxy + dx²−y² − (dxz + dyz)/2 − dz² is +0.01, with z along the axis of Vzz; Au2's d orbitals hold 9.58 electrons, and dxy + dx²−y² − (dxz + dyz)/2 − dz² is −0.02, with z along the axis of Vzz; Au3's d orbitals hold 9.58 electrons, and dxy + dx²−y² − (dxz + dyz)/2 − dz² is −0.02, with z along the axis of Vzz. These counts move charge from anions to cations, so they compare only between sites with like neighbours, and to about 0.03 electron. A positive imbalance makes Vzz more positive, but uneven p orbitals, which aren't counted, often outweigh it.", "The gradient at Pt is what is left of large parts that cancel.", "The gradient at Au1, Au2 and Au3 is less sure than the known error says. Those of linear gold(I) were 11 to 38% too small, and those of square-planar gold(III) up to 1.9 mm/s off, most of all where the measured one is near zero.", "At Y1, Y2, Y3, Y4 and Pt, a coarser mesh of k-points may change the gradient by up to a quarter, or by 0.04 × 10²¹ V/m² where it is small.", "Where the asymmetry is near 1, Vzz's sign and axis say little."]}, "run_times": {"this_property": ["r²SCAN single point with electric field gradients (8 atoms, 2,080 k-points): 4.7 min on 4 vCPUs (Intel Xeon).", "r²SCAN single point with electric field gradients on a coarser k-mesh as a check (8 atoms, 960 k-points): 2.6 min on 4 vCPUs (Intel Xeon).", "r²SCAN single point (8 atoms, 480 k-points): 47 s on 4 vCPUs (AMD EPYC).", "Together these used 33 vCPU-minutes."]}}